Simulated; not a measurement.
{"material": "amorphous AlTaO₄ on monolayer MoS₂", "family": "amorphous insulators on monolayer channels", "design": {"channel": "MoS2", "host": "Ta", "guest": "Al", "share": 0.5, "nitrogen": 0}, "what": "one periodic stack of amorphous AlTaO₄ and monolayer MoS₂, with two interfaces", "formula": "Al20Mo12Ta20H8O84S24", "method": "A stack is periodic, with one perfect trigonal prismatic sheet of 12 formula units between the two faces of a film of the insulator. The film was melted and quenched alone by the learned potential PET-MAD, with every mass set to 25 u, and four hydrogens on each face, which extra anions balance (two H₂O in an oxide). Restraints kept it within 21 Å, the anions apart, and each hydrogen on an anion near its face. That potential, with D3's dispersion, laid the sheet on the film and set the stack's height. Then r²SCAN+rVV10 relaxed its atoms for up to about eight steps at Γ, and r²SCAN at one other k-point lined up the sheet and the film's middle by the potentials at their atoms. The insulator's edges are medians over 6 cells of the glass alone, which PET-MAD quenched and r²SCAN relaxed. They are from PBE0 with 1/ε∞ of exact exchange, in one snapshot of PET-MAD's zero-point and 300 K vibrations. The sheet is cut from the 2H crystal, as r²SCAN+rVV10 relaxes that. Its edges are the free sheet's in HSE06, each moved as spin–orbit coupling moves r²SCAN's. The code is our DFT code, but for the crystal, the spin–orbit shifts and the glass's ε∞, which are VASP's.", "check_against_measurements": {"summary": "This method failed its check, against 20 barriers for holes by photoemission on MoS₂ and WS₂ of one or more layers. A change of insulator was 1.31 eV off (root mean square), where 0.5 was allowed and predicting no change gives 1.28. The values were 1.0 eV off, and the worst, one each of TiO₂ and ZnO, 2.5 eV. Three changes of channel on silica were 0.95 eV off, against 0.57. Six conduction edges by internal photoemission were from 0.4 eV too low to 1.4 eV too high. These figures are from before hydrogen was tethered to the anions in the melt. The channel's gap, which the barrier for electrons subtracts, is unchecked, as are the density, the permittivity and the bonds.", "properties": {}}, "caveats": ["The barriers rest on the dipoles of the film's faces, which the potential and the assumed amount of hydrogen set, and the standard errors leave that out. The potential feels no long-range field, and nothing keeps a film unpolarised. So a stack's barriers are for the film's middle, between faces whose own can differ by 2 eV. An insulator that is grown on a sheet may meet it quite differently, and its screening of the sheet's gap isn't included.", "A stack has a gap if r²SCAN gives it over 0.3 eV at its one k-point. The others are averaged in, and the mean is unsound if they are the majority.", "By our own rule, a cell is partly crystallised if its cations' strongest Bragg peak is over half a perfect crystal's. Glassy ones have 0.15 to 0.4 of it, and some lie between.", "The hybrid's gaps of these glasses can miss those of real films by about 2 eV either way. Silica's is 9.9 eV against a measured 8.9 (Afanas'ev and Stesmans, 2000).", "The quick quench leaves defects in some films, such as molecules of water, or silicon with under four anions."], "against_photoemission": "This very pair wasn't compared. In the check's Al₂O₃ on monolayer MoS₂, the insulator's conduction edge over the channel's valence edge is 0.31 eV above one group's measured value, and the barrier for holes is 0.61 eV below one group's measured value. In the check's Al₂O₃ on multilayer MoS₂, the barrier for holes is within 0.1 eV of the median of 2 series of measurements (whose values span 0.0 eV). In the check's Al₀.₅₇Hf₀.₄₃O₁.₇₂ on multilayer MoS₂, the barrier for holes is 0.18 eV below one group's measured value. In the check's Al₀.₇₁Hf₀.₂₉O₁.₆₅ on multilayer MoS₂, the barrier for holes is 0.25 eV below one group's measured value. This design may miss by another amount.", "this_stack": {"electron_barrier_ev": 1.53, "hole_barrier_ev": 2.743, "r2scan_gap_at_one_k_point_ev": 2.14}, "mean_of_all_stacks": {"electron_barrier_ev": 1.552, "hole_barrier_ev": 2.721, "percent_with_a_gap": 100.0}, "partly_crystallised": false, "strongest_bragg_peak_of_the_cations": 0.214, "closest_pair_across_without_hydrogen": {"atoms": "S–O", "angstrom": 3.07}, "hydrogens_on_no_anion": 0, "oxygens_with_two_or_more_hydrogens": 1, "quench_ps": 13.8, "structure_from_learned_potential": {"lattice_angstrom": [[11.0, 0.0, 0.0], [-5.5, 9.526, 0.0], [0.0, 0.0, 28.171]], "sites_fractional": [["Mo", 0.1836, 0.6586, 0.0583], ["S", 0.8508, 0.3261, 0.0029], ["S", 0.8506, 0.3251, 0.1132], ["Mo", 0.3508, 0.9929, 0.0581], ["S", 0.0177, 0.6592, 0.0033], ["S", 0.0175, 0.6583, 0.1137], ["Mo", 0.1844, 0.1594, 0.0578], ["S", 0.8539, 0.8247, 0.0038], ["S", 0.851, 0.8261, 0.1135], ["Mo", 0.3506, 0.4919, 0.058], ["S", 0.0178, 0.1589, 0.0025], ["S", 0.0181, 0.159, 0.1129], ["Mo", 0.5168, 0.8246, 0.0581], ["S", 0.1844, 0.4929, 0.003], ["S", 0.1841, 0.492, 0.1132], ["Mo", 0.5174, 0.3261, 0.0575], ["S", 0.1835, 0.9918, 0.0031], ["S", 0.1851, 0.9942, 0.1134], ["Mo", 0.6847, 0.6585, 0.0582], ["S", 0.3506, 0.3261, 0.0026], ["S", 0.3511, 0.3258, 0.1128], ["Mo", 0.8518, 0.9919, 0.0576], ["S", 0.5174, 0.6583, 0.003], ["S", 0.5172, 0.6585, 0.1132], ["Mo", 0.6837, 0.159, 0.058], ["S", 0.3501, 0.8251, 0.003], ["S", 0.3509, 0.8263, 0.1133], ["Mo", 0.8511, 0.4924, 0.0582], ["S", 0.5172, 0.1591, 0.0026], ["S", 0.5174, 0.1607, 0.1128], ["Mo", 0.0186, 0.8252, 0.0589], ["S", 0.6855, 0.4928, 0.0028], ["S", 0.6837, 0.4917, 0.1131], ["Mo", 0.0177, 0.3253, 0.0578], ["S", 0.6828, 0.9915, 0.0033], ["S", 0.685, 0.9919, 0.1125], ["Ta", 0.9581, 0.1041, 0.453], ["O", 0.591, 0.0317, 0.8372], ["Al", 0.7329, 0.3003, 0.3379], ["O", 0.3275, 0.4626, 0.6371], ["O", 0.4913, 0.7758, 0.8693], ["O", 0.5283, 0.6906, 0.7731], ["O", 0.3605, 0.045, 0.7741], ["O", 0.4553, 0.1258, 0.6803], ["O", 0.0896, 0.1157, 0.5003], ["O", 0.6558, 0.4236, 0.6994], ["Ta", 0.2939, 0.6742, 0.5113], ["Ta", 0.1924, 0.8469, 0.78], ["Al", 0.2292, 0.5649, 0.3208], ["O", 0.1525, 0.3884, 0.2998], ["Ta", 0.7022, 0.2802, 0.686], ["O", 0.2873, 0.4606, 0.8441], ["Ta", 0.4323, 0.8991, 0.4205], ["Al", 0.0792, 0.0127, 0.3145], ["Ta", 0.4256, 0.1177, 0.6124], ["Ta", 0.242, 0.373, 0.6964], ["O", 0.7538, 0.3754, 0.4075], ["Al", 0.3178, 0.1061, 0.7204], ["Al", 0.5231, 0.8369, 0.3151], ["O", 0.6268, 0.2292, 0.6103], ["O", 0.7413, 0.6339, 0.4021], ["O", 0.7255, 0.3154, 0.5099], ["O", 0.3257, 0.0751, 0.5421], ["O", 0.3642, 0.2429, 0.6181], ["Ta", 0.5382, 0.0216, 0.7743], ["O", 0.6916, 0.9328, 0.2913], ["Ta", 0.5113, 0.6691, 0.6254], ["Al", 0.9646, 0.855, 0.7307], ["Al", 0.1003, 0.5806, 0.415], ["Al", 0.1974, 0.9037, 0.5615], ["O", 0.6096, 0.4749, 0.4752], ["O", 0.9974, 0.1196, 0.3122], ["O", 0.2873, 0.1179, 0.4426], ["O", 0.6373, 0.9466, 0.7442], ["O", 0.6038, 0.0711, 0.203], ["O", 0.1657, 0.9468, 0.2748], ["Ta", 0.6311, 0.8894, 0.5344], ["O", 0.6289, 0.6349, 0.6598], ["O", 0.1164, 0.6722, 0.7461], ["Ta", 0.2581, 0.8672, 0.3056], ["Al", 0.6406, 0.4444, 0.417], ["O", 0.1207, 0.5542, 0.6504], ["Al", 0.8223, 0.3388, 0.46], ["O", 0.6609, 0.8242, 0.5932], ["Al", 0.0504, 0.2877, 0.3533], ["Al", 0.7281, 0.8561, 0.7598], ["O", 0.8624, 0.2026, 0.4577], ["O", 0.8341, 0.0006, 0.5253], ["O", 0.8076, 0.1186, 0.9005], ["O", 0.309, 0.2617, 0.7213], ["O", 0.1375, 0.2375, 0.5844], ["O", 0.9454, 0.8348, 0.3291], ["O", 0.1663, 0.527, 0.5503], ["O", 0.8597, 0.435, 0.6433], ["O", 0.0728, 0.2073, 0.404], ["Al", 0.7294, 0.6028, 0.7005], ["Al", 0.4064, 0.705, 0.7336], ["O", 0.0279, 0.671, 0.3864], ["O", 0.9439, 0.57, 0.5618], ["Al", 0.7878, 0.7531, 0.4558], ["O", 0.3728, 0.8289, 0.7605], ["Ta", 0.4708, 0.617, 0.8367], ["O", 0.4304, 0.9093, 0.2827], ["Ta", 0.8787, 0.6578, 0.3549], ["O", 0.2575, 0.7122, 0.4411], ["O", 0.8917, 0.974, 0.7253], ["Al", 0.9876, 0.6422, 0.505], ["Ta", 0.824, 0.1203, 0.2856], ["Ta", 0.3915, 0.1618, 0.3849], ["O", 0.1736, 0.7673, 0.5216], ["O", 0.3528, 0.5556, 0.4794], ["O", 0.2283, 0.8172, 0.8432], ["O", 0.7715, 0.7262, 0.7454], ["O", 0.2367, 0.1149, 0.3457], ["O", 0.5925, 0.5818, 0.8633], ["O", 0.7949, 0.4892, 0.3223], ["O", 0.493, 0.5281, 0.5725], ["O", 0.3029, 0.9115, 0.3711], ["O", 0.908, 0.1559, 0.2244], ["O", 0.6434, 0.7263, 0.4946], ["Ta", 0.4944, 0.5254, 0.5052], ["Ta", 0.0024, 0.4646, 0.5944], ["O", 0.73, 0.2205, 0.2795], ["O", 0.7271, 0.8394, 0.9179], ["O", 0.6166, 0.0406, 0.5526], ["O", 0.4958, 0.0821, 0.4311], ["O", 0.5471, 0.8885, 0.3762], ["O", 0.7722, 0.1559, 0.6767], ["O", 0.1318, 0.4793, 0.3745], ["Al", 0.8924, 0.0968, 0.6837], ["O", 0.4749, 0.3564, 0.3934], ["O", 0.4283, 0.7352, 0.5609], ["O", 0.8968, 0.278, 0.576], ["O", 0.879, 0.4011, 0.7287], ["O", 0.3523, 0.3296, 0.5221], ["O", 0.024, 0.8392, 0.7896], ["Ta", 0.9929, 0.0573, 0.5718], ["O", 0.8727, 0.2462, 0.3463], ["O", 0.8496, 0.9211, 0.4314], ["O", 0.9897, 0.5101, 0.4657], ["Ta", 0.6873, 0.9406, 0.8717], ["O", 0.2785, 0.5223, 0.7348], ["O", 0.0533, 0.9268, 0.5725], ["O", 0.299, 0.9225, 0.612], ["O", 0.1596, 0.6726, 0.3013], ["Al", 0.3213, 0.3516, 0.5858], ["O", 0.4495, 0.7383, 0.6734], ["O", 0.4063, 0.6607, 0.3168], ["O", 0.9104, 0.728, 0.4827], ["O", 0.0543, 0.2578, 0.691], ["O", 0.6353, 0.1996, 0.7492], ["O", 0.4865, 0.853, 0.4823], ["O", 0.7672, 0.9112, 0.8204], ["O", 0.9198, 0.6873, 0.6904], ["O", 0.5488, 0.1944, 0.3463], ["O", 0.1549, 0.9497, 0.7158], ["Al", 0.7217, 0.2236, 0.5587], ["Al", 0.2716, 0.1574, 0.4992], ["Ta", 0.9955, 0.5616, 0.6969], ["O", 0.906, 0.0275, 0.629], ["H", 0.1665, 0.3466, 0.2721], ["H", 0.8518, 0.16, 0.1987], ["H", 0.5304, 0.9853, 0.2167], ["H", 0.6251, 0.1388, 0.2286], ["H", 0.8046, 0.2032, 0.8948], ["H", 0.7001, 0.7423, 0.9114], ["H", 0.254, 0.3721, 0.8597], ["H", 0.3066, 0.8102, 0.8553]]}, "structure_after_r2scan": {"lattice_angstrom": [[11.0, 0.0, 0.0], [-5.5, 9.526, 0.0], [0.0, 0.0, 28.171]], "sites_fractional": [["Mo", 0.1803, 0.6132, 0.0628], ["S", 0.8468, 0.2805, 0.0078], ["S", 0.8475, 0.2795, 0.1183], ["Mo", 0.347, 0.9467, 0.0626], ["S", 0.0135, 0.613, 0.0076], ["S", 0.0144, 0.6137, 0.1186], ["Mo", 0.1805, 0.1132, 0.0624], ["S", 0.848, 0.7795, 0.0075], ["S", 0.8472, 0.7806, 0.1182], ["Mo", 0.3473, 0.4467, 0.0626], ["S", 0.0136, 0.1132, 0.0067], ["S", 0.0139, 0.1124, 0.1177], ["Mo", 0.5136, 0.7798, 0.0625], ["S", 0.1804, 0.4468, 0.0072], ["S", 0.1807, 0.4463, 0.1181], ["Mo", 0.5138, 0.2802, 0.0626], ["S", 0.1802, 0.9461, 0.0072], ["S", 0.1809, 0.9473, 0.1181], ["Mo", 0.6807, 0.6135, 0.0628], ["S", 0.3474, 0.2803, 0.007], ["S", 0.3467, 0.2798, 0.118], ["Mo", 0.8471, 0.9465, 0.0622], ["S", 0.5142, 0.6134, 0.0071], ["S", 0.5137, 0.6133, 0.118], ["Mo", 0.68, 0.113, 0.063], ["S", 0.3467, 0.7797, 0.0072], ["S", 0.3473, 0.7803, 0.1181], ["Mo", 0.8473, 0.4471, 0.0632], ["S", 0.514, 0.1134, 0.0072], ["S", 0.5129, 0.1134, 0.118], ["Mo", 0.0141, 0.78, 0.063], ["S", 0.6812, 0.447, 0.0074], ["S", 0.68, 0.4467, 0.1184], ["Mo", 0.014, 0.2796, 0.0626], ["S", 0.6796, 0.9473, 0.0075], ["S", 0.6807, 0.9455, 0.1178], ["Ta", 0.9642, 0.1219, 0.4492], ["O", 0.5864, 0.0289, 0.8349], ["Al", 0.7377, 0.3181, 0.3374], ["O", 0.3286, 0.473, 0.6356], ["O", 0.4915, 0.7765, 0.8701], ["O", 0.5273, 0.7022, 0.7717], ["O", 0.3595, 0.0542, 0.7737], ["O", 0.4506, 0.1307, 0.6792], ["O", 0.091, 0.133, 0.498], ["O", 0.656, 0.4323, 0.6986], ["Ta", 0.2937, 0.6844, 0.5104], ["Ta", 0.1917, 0.8559, 0.7798], ["Al", 0.2151, 0.5929, 0.3182], ["O", 0.1398, 0.417, 0.2954], ["Ta", 0.7052, 0.2906, 0.686], ["O", 0.288, 0.4628, 0.8411], ["Ta", 0.4317, 0.9108, 0.4205], ["Al", 0.0742, 0.0289, 0.3073], ["Ta", 0.4272, 0.1275, 0.6116], ["Ta", 0.2413, 0.3811, 0.6945], ["O", 0.7536, 0.3867, 0.4067], ["Al", 0.3161, 0.1134, 0.7201], ["Al", 0.515, 0.8647, 0.3147], ["O", 0.6287, 0.2413, 0.61], ["O", 0.7436, 0.649, 0.4011], ["O", 0.7264, 0.3256, 0.5096], ["O", 0.3266, 0.0875, 0.5393], ["O", 0.3683, 0.2549, 0.6161], ["Ta", 0.5376, 0.0278, 0.7728], ["O", 0.6858, 0.9581, 0.2909], ["Ta", 0.5134, 0.6781, 0.6242], ["Al", 0.9632, 0.8631, 0.7305], ["Al", 0.0971, 0.5964, 0.4149], ["Al", 0.1983, 0.9176, 0.5592], ["O", 0.6025, 0.4818, 0.4715], ["O", 0.0009, 0.1411, 0.3088], ["O", 0.2856, 0.1369, 0.4393], ["O", 0.6372, 0.955, 0.7418], ["O", 0.6661, 0.0829, 0.2121], ["O", 0.1529, 0.9639, 0.2645], ["Ta", 0.6315, 0.9004, 0.5341], ["O", 0.6308, 0.6442, 0.6588], ["O", 0.113, 0.6774, 0.7474], ["Ta", 0.251, 0.9072, 0.3051], ["Al", 0.641, 0.4578, 0.4134], ["O", 0.1227, 0.5653, 0.65], ["Al", 0.8218, 0.351, 0.4593], ["O", 0.6627, 0.8361, 0.5925], ["Al", 0.0479, 0.3045, 0.3485], ["Al", 0.7262, 0.8645, 0.7593], ["O", 0.8677, 0.2187, 0.4558], ["O", 0.8333, 0.0128, 0.524], ["O", 0.787, 0.1141, 0.9047], ["O", 0.3073, 0.2691, 0.7194], ["O", 0.1396, 0.2505, 0.5834], ["O", 0.949, 0.8533, 0.3266], ["O", 0.1661, 0.5368, 0.5494], ["O", 0.8616, 0.4457, 0.6429], ["O", 0.0759, 0.2244, 0.3993], ["Al", 0.7302, 0.6115, 0.6999], ["Al", 0.4052, 0.7136, 0.7318], ["O", 0.0253, 0.6929, 0.3906], ["O", 0.9447, 0.5806, 0.5624], ["Al", 0.79, 0.7678, 0.4547], ["O", 0.3702, 0.8393, 0.7564], ["Ta", 0.4702, 0.6204, 0.8346], ["O", 0.4219, 0.9409, 0.283], ["Ta", 0.8842, 0.6779, 0.3537], ["O", 0.2582, 0.722, 0.4408], ["O", 0.8922, 0.9834, 0.7244], ["Al", 0.9855, 0.6527, 0.5055], ["Ta", 0.8198, 0.1447, 0.2796], ["Ta", 0.3974, 0.1645, 0.3842], ["O", 0.1725, 0.7775, 0.5207], ["O", 0.3528, 0.566, 0.4783], ["O", 0.2315, 0.8267, 0.8423], ["O", 0.7704, 0.7351, 0.7446], ["O", 0.2392, 0.0881, 0.3391], ["O", 0.5963, 0.5859, 0.857], ["O", 0.797, 0.5063, 0.3235], ["O", 0.4967, 0.5382, 0.5713], ["O", 0.3078, 0.9229, 0.3734], ["O", 0.9432, 0.205, 0.2253], ["O", 0.6438, 0.7389, 0.4929], ["Ta", 0.4951, 0.5372, 0.5037], ["Ta", 0.0044, 0.475, 0.594], ["O", 0.7377, 0.257, 0.2766], ["O", 0.7388, 0.8401, 0.9144], ["O", 0.6161, 0.0513, 0.5529], ["O", 0.4938, 0.0956, 0.4328], ["O", 0.5498, 0.9044, 0.3769], ["O", 0.7713, 0.1636, 0.6753], ["O", 0.1224, 0.497, 0.372], ["Al", 0.8921, 0.1054, 0.6827], ["O", 0.4773, 0.3611, 0.388], ["O", 0.4296, 0.7427, 0.5597], ["O", 0.8982, 0.2874, 0.5755], ["O", 0.88, 0.4082, 0.728], ["O", 0.3518, 0.3422, 0.5208], ["O", 0.0225, 0.8465, 0.789], ["Ta", 0.9932, 0.0718, 0.5701], ["O", 0.8676, 0.2553, 0.3433], ["O", 0.8558, 0.936, 0.43], ["O", 0.9884, 0.5225, 0.4658], ["Ta", 0.6844, 0.9399, 0.8725], ["O", 0.2788, 0.5299, 0.7333], ["O", 0.0547, 0.9423, 0.5698], ["O", 0.2986, 0.9328, 0.6094], ["O", 0.1494, 0.7097, 0.304], ["Al", 0.324, 0.3635, 0.5844], ["O", 0.4489, 0.7461, 0.6716], ["O", 0.3928, 0.6891, 0.3143], ["O", 0.9054, 0.7373, 0.4845], ["O", 0.0535, 0.2678, 0.6889], ["O", 0.6357, 0.2077, 0.7483], ["O", 0.4843, 0.8639, 0.4832], ["O", 0.767, 0.9207, 0.8197], ["O", 0.9201, 0.6955, 0.6901], ["O", 0.5557, 0.199, 0.3468], ["O", 0.1535, 0.9567, 0.7155], ["Al", 0.7232, 0.2343, 0.5586], ["Al", 0.2726, 0.1715, 0.4971], ["Ta", 0.9972, 0.5709, 0.6969], ["O", 0.9075, 0.0383, 0.6277], ["H", 0.1357, 0.3777, 0.2645], ["H", 0.9041, 0.2153, 0.1959], ["H", 0.5793, 0.9969, 0.2187], ["H", 0.6465, 0.1562, 0.2226], ["H", 0.7818, 0.1984, 0.9018], ["H", 0.725, 0.7489, 0.9053], ["H", 0.2552, 0.3728, 0.8557], ["H", 0.3109, 0.8276, 0.8573]]}, "definitions": "The barrier for holes is the channel's valence edge less the insulator's, and that for electrons is the insulator's conduction edge less the channel's. By our own rule, the glass's valence edge passes over one filled level for every 20 anions, which in oxides usually puts it 0.2 to 0.7 eV under the highest, and with nitrogen can put it further. Its conduction edge passes over up to as many empty levels that are spread over fewer than ten atoms.", "run_times": ["r²SCAN and HSE06 on the channel in our DFT code, 2 runs (3 to 12 atoms): 8 to 30 s each on 16 vCPUs (AMD EPYC, Intel Xeon).", "melt, quench and vibrations of the glass with PET-MAD, 6 runs (108 atoms): 1,697 to 1,790 s each on 4 vCPUs (AMD EPYC).", "r²SCAN relaxation of the glass in our DFT code, 6 runs (108 atoms): 125 to 575 s each on 16 vCPUs (AMD EPYC).", "levels of the glass in our DFT code, once with HSE06 and twice with dielectric-dependent PBE0, 6 runs (108 atoms): 189 to 618 s each on 16 vCPUs (AMD EPYC, Intel Xeon).", "melt and quench of the film with PET-MAD, 16 runs (132 atoms): 754 to 1,590 s each on 4 vCPUs (Intel Xeon).", "relaxation of the sheet on the film with PET-MAD and D3, 16 runs (168 atoms): 228 to 507 s each on 4 vCPUs (AMD EPYC, Intel Xeon).", "r²SCAN+rVV10 relaxation of the stack in our DFT code, 16 runs (168 atoms): 55 to 116 s each on 16 vCPUs (AMD EPYC, Intel Xeon)."]}